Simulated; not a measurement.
{"formula": "BaCaZnP2", "space_group": "Cmc2_1", "property": "point defect", "of": {"defect": "Zn vacancy"}, "method": {"name": "r²SCAN+rVV10 supercell at one k-point, searched from several starting structures in PBEsol, corrected for its size, and set against HSE06's band edges", "program": "VASP 6.6.1, with our DFT code for the band edges and the permittivity, and pydefect 0.10.1 for the correction"}, "notes": ["Charges from +4 to −2 were calculated, in a supercell of 50 atoms whose images lie 10.9 Å apart. There, at one mean-value k-point, away from Γ, VASP relaxed 33 defect structures with PBEsol, and then, with r²SCAN+rVV10, the best at each charge that the defect held. A relaxation stops, often at its first step in the second functional, once it is predicted to gain under 4 meV more in the first or 8 meV in the second, and that gain is counted. One that runs out of steps may have up to 50 meV left. The size correction (after Kumagai and Oba) uses a static permittivity of 15.6 to 18.4 by axis."], "caution": "Some of these results are doubtful; see the notes after them.", "structure": {"cell": {"a": 4.205, "b": 16.826, "c": 6.932}, "sites": [["Ba", "4a", 0, 0.2021, 0], ["Ca", "4a", 0, 0.0251, 0.2988], ["Zn", "4a", 0, 0.4114, 0.1404], ["P", "4a", 0, 0.1563, 0.5543], ["P", "4a", 0, 0.446, 0.5078]], "relaxed_in": "r²SCAN+rVV10", "starting_structure": "a calculated one from the Open Quantum Materials Database"}, "values": {"host_band_gap_eV": 1.19, "stable_charges": [4, -2], "further_charges_may_be_stable": true, "transition_levels": [{"charges": "+4/-2", "above_valence_band_eV": 0.14, "below_conduction_band_eV": 1.05}], "formation_energy_with_fermi_level_at_valence_band_top_eV": {"+4": 1.59, "+3": 1.82, "+2": 1.96, "+1": 2.5, "-2": 2.45}, "formation_energy_with_fermi_level_in_mid_gap_eV": 1.26, "growth_for_these_energies": {"favours_the_defect": "most", "chemical_potentials_from_elements_at_0_K_eV": {"Zn": -0.77}, "in_equilibrium_with": ["solid Ba₅P₄ from the Materials Project", "solid Ba₃P₄ from the Materials Project", "solid Ca₅P₄ (structure by analogy)"]}, "opposite_growth": {"chemical_potentials_from_elements_at_0_K_eV": {"Zn": -0.1}, "in_equilibrium_with": ["solid Ca₂ZnP₂ (structure by analogy)", "solid BaZn₁₃ from the Materials Project", "solid BaZn₂P₂ (structure by analogy)"], "adds_to_formation_energy_eV": 0.67}, "capture_of_a_carrier": {"charge_before": 4, "captures": "electron", "zero_phonon_line_eV": 0.96, "relaxation_energy_eV": 0.3, "mean_phonon_energy_meV": 18, "huang_rhys_factor": 16.3, "classical_barrier_to_nonradiative_capture_eV": 0.37, "emission_peak_if_radiative_eV": 0.66, "emission_width_at_300_K_eV": 0.3}}, "ground_state": {"method": "r²SCAN+rVV10", "program": "our DFT code", "energy_above_hull_meV_per_atom": 0, "magnetic_order": "none"}, "notes_on_the_results": {"notes": ["Aligned by the mean electrostatic potential, HSE06's valence-band top lies 0.23 eV below r²SCAN+rVV10's, and its conduction-band bottom 0.15 eV above r²SCAN+rVV10's, whose gap is 0.82 eV with the supercell's settings. Unless it is said below, a deep level stays put while those edges move, so its depth changes by that edge's shift.", "The level (+4/−2) takes more than one electron at once (negative U), and there the charge +3 lies 0.09 eV higher, +2 lies 0.08 eV higher, +1 lies 0.48 eV higher, 0 lies 0.15 eV higher by a hydrogen-like estimate and −1 lies 0.03 eV higher by a hydrogen-like estimate.", "At a charge of −2, its 4 nearest P (at first 2.46 to 2.61 Å away) move about 0.2 Å outwards. At a charge of +4, one P atom nearby moves 2.6 Å, into the empty site, and then has 3 P at 2.27 to 2.31 Å.", "At a charge of +2 it or the atoms near it can rearrange, but the best such structure that was found misses being stable by 0.08 eV where it comes nearest: one P atom nearby moves 2.9 Å, into the empty site, and then has 2 P at 2.26 to 2.32 Å.", "At a charge of +4 the defect can capture an electron from the conduction-band bottom, which frees 0.96 eV. The atoms then move, by 4.9 amu^½ Å in mass-weighted distance, and give 0.30 eV to phonons, so the emission peaks at 0.66 eV. Of that relaxation, 0.09 eV is the correction for the cell's size, mostly for the ions' polarisation beyond it. The motion and its forces are only those within the cell. By the forces that set off that motion, the phonons' mean energy is 18 meV, and so the Huang–Rhys factor is 16. That makes the band 0.17 eV wide at half its height in the cold, and 0.30 eV at 300 K. The two states' parabolas cross 0.37 eV up, which is the classical barrier to capture without light. Any error in HSE06's gap passes into these energies. This capture is at the level (+4/+3), 0.23 eV above the valence-band top and 0.96 eV below the conduction-band bottom. That isn't among the levels above, since the state at a charge of +3 misses being stable by 0.09 eV where it comes nearest. In that state, with one unpaired electron and 61% of the atoms' spin on two P, one P atom nearby moves 2.7 Å, into the empty site, and then has 2 P at 2.26 to 2.31 Å. Stiff modes rule the phonons' mean energy, so the Huang–Rhys factor is a lower bound. In our tests in GaN, this method's emission peaks were 0.15 to 0.9 eV too low.", "At a charge of 0 or above, the vacancy's holes can bond the anions around it in many ways. So further starting structures brought those anions together, or moved one towards the empty site. The most promising new structures, if any, were also relaxed in r²SCAN+rVV10, and count where it finds them clearly lower. A still lower one isn't ruled out. That near the valence-band top, and at so high a charge, (+4/−2) may not lie in the gap at all, given the error of the correction for the cell's size.", "At a charge of +4 it has in effect become P on Zn's site beside a vacancy of P. No barrier to that change was calculated, so a plain vacancy may persist, with other levels. Only the nearest neighbours are listed, so longer bonds may be left out.", "The remaining notes are on the crystal's structure and ground state.", "At its size, the gap in r²SCAN+rVV10 is typically 20 to 40% too narrow, by our tests, and can be under half the real one."], "on_the_method": {"known_error": "This sort of defect wasn't checked systematically, but donors' levels deeper than 0.1 eV were 0.4 eV from measured ones on average, and anion vacancies' 0.6 eV; formation energies were 0.5 eV off for Schottky and Frenkel pairs, nearly all in halides, and a like calculation of neutral oxygen vacancies was 0.8 eV off."}}, "run_times": {"this_property": ["Our DFT code, r²SCAN single point, 2 runs (10 atoms): 11 s (48 k-points) and 21 s (162 k-points) on 4 vCPUs (AMD EPYC).", "Our DFT code, r²SCAN single point with band energies (10 atoms, 135 k-points, bands at 99 k-points): 15 s on 16 vCPUs (AMD EPYC).", "Our DFT code, r²SCAN single point with band energies (10 atoms, 135 k-points, bands at 8 k-points): 18 s on 4 vCPUs (AMD EPYC).", "Our DFT code, HSE06 single point (10 atoms, 80 k-points): 99 s on 16 vCPUs (AMD EPYC).", "Our DFT code, r²SCAN single point with band energies (10 atoms, 135 k-points, bands at 4 k-points): 17 s on 4 vCPUs (AMD EPYC).", "Our DFT code, r²SCAN DFPT Γ-point phonons, permittivity and Born charges with their ground state (10 atoms, 135 k-points, further k-points of its own for the field's response): 72 s on 16 vCPUs (AMD EPYC).", "pydefect, finite-size charge corrections, 32 runs: 1 to 3 s each on 4 vCPUs, summing to 72 s.", "Its runs, timed or not, include those on the perfect crystal, and any on an element, but not those behind its hull of competing phases."]}}